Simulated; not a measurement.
{"what": "Modifying a surface, as before an etch: O replaced by 2 F, on bare rutile TiO₂(110)", "coverage": "1 exchange in the cell, which is 0.9 per nm², or 1/6 for each (1×1) cell of the unreconstructed face", "series": "The coverage changes, through 1, 2, 3, 4, 6 and 9 in the cell.", "method": "Plane-wave PAW DFT in our DFT code, with a smooth cutoff centred on 570 eV, a Γ-centred 2×2 mesh, a dipole correction, and Gaussian smearing of 0.02 eV, extrapolated to zero. Slabs and gases were relaxed in r²SCAN+rVV10. RPBE, rev-vdW-DF2 and HSE06 are single points on the r²SCAN+rVV10 structures and lattice, and of those only rev-vdW-DF2 has dispersion. The cell keeps the untreated lattice, so a modified layer can be strained. Energies have no zero-point, thermal or spin–orbit terms, and none is a barrier. Each slab's energy had a search for lower electronic states, spin-polarised ones included (a lighter one in HSE06). Each gas is the lowest of a few shapes, in each functional's own lowest spin, which needn't be the measured ground state.", "starting_surface": "Ti₃₆H₁₂O₇₈, over 114.8 Å². The slab was cut from the bulk crystal, with 3 trilayers, of which the lowest is held. Its back has split water, which stands in for the crystal below. Binding on this face swings with the number of layers. On the bare slab, split water is bound about 0.1 eV (8%) more strongly than the mean for six and seven layers, and NH₃ within 2% of it. The slab's highest filled level lies in its lower half, about 0.3 eV inside the upper half's gap.", "search": "Basin hopping with short anneals, on the learned potentials PET-MAD-XS and PET-MAD-S (1.6), which have no spin, tried 5,842 structures, with the added atoms on the surface, in its bonds and beneath it. The lowest structures with other added elements were also tried here, first on a learned potential. The surface's own atoms could move, but none was added or lost beyond the exchange, which fixes only the net composition. A structure didn't count if a molecule had come off, if two like added atoms had bonded, if one lay among the held atoms, or if it stood over 6 Å above the starting top. DFT calculated 13 of them and relaxed 3, with PET-MAD-S choosing the optimiser's steps. The lowest in this cell needn't be the real surface's form, nor one that it can reach.", "known_errors": "This surface's values haven't been checked against measurements. On elemental metals, r²SCAN+rVV10 overbound 14 measured adatoms by a mean 12% of their bonds (0.41 eV), and RPBE erred by 5%. Against nine measured enthalpies of reactions among main-group gases, the bare electronic energies were off by a mean 2% (0.16 eV) in r²SCAN+rVV10, 8% in RPBE, 5% in rev-vdW-DF2 and 2% in HSE06. Against four of tungsten's fluorides, which also lack spin–orbit coupling, r²SCAN+rVV10 overbound by a mean 7% (0.9 eV). Removal energies haven't been checked against measurements, and aren't etch rates. They can jump by several eV between coverages, with how well the hole heals. Of about 1,600 whose remaining atoms another calculation also reached, a fifth were over 10% lower with the rest in its lowest known form. RPBE's removal energies can be far below the others'. In one test each on Si, TiN and HfO₂, relaxing the slabs in RPBE at its own volume raised them by 1, 5 and 19% (up to 0.65 eV), which closed under a fifth of that difference. A second search, twice as hard and from another seed, ended over 0.05 eV a cell above or below the first in 3 of 78 plain overlayers, and in 33 of 76 rebuilt layers. Those 33 differed by a median 3% of the mean reaction energy (0.04 eV), and four by over 10%. On the same structures and one k-point, VASP differed from our DFT code by a mean 0.7% in both 173 reaction energies (0.01 eV) and 100 removal energies (0.03 eV). Lower structures can still have been missed. A rebuilt layer's shift of levels depends on the structure that its search ended in, which all the methods share. In 76 such layers a second search moved it by a mean 22% (0.24 eV) in r²SCAN+rVV10, and by up to 2 eV, with a change of sign. It moved 78 plain overlayers' shifts by a mean 4%, and seven of those by 0.05 to 0.5 eV.", "lowest_structure_in_r²SCAN+rVV10": "Back bonds broken in the cell, besides those of the atoms that were exchanged: 1. Added atoms that lie beneath a neighbour: 0.", "reaction_energies_eV (negative is downhill)": [{"reaction": "O(surface) + 2 HF(g) → 2 F(surface) + H₂O(g)", "mean_from_the_starting_surface": {"r²SCAN+rVV10": -2.06, "RPBE": -1.51, "rev-vdW-DF2": -1.81, "HSE06": -1.82}, "methods_on_its_sign": "they agree"}, {"reaction": "O(surface) + F₂(g) → 2 F(surface) + 1/2 O₂(g)", "mean_from_the_starting_surface": {"r²SCAN+rVV10": -5.2, "RPBE": -4.55, "rev-vdW-DF2": -4.81, "HSE06": -5.02}, "methods_on_its_sign": "they agree"}], "the_modified_layer": {"about": "All in r²SCAN+rVV10, as means over each group. For the surface's own atoms, two numbers are the values before and after the modification. Bonds are judged by distance. A back bond joins two of the starting surface's atoms, other than H and terminal groups, and counts as broken once it's 25% longer or another atom has gone into it. ICOHP (more negative for a stronger covalent bond, and not a bond energy) and the bond order ICOBI come from our DFT code's own, still provisional projection, and compare only between bonds of the same elements. Bader's charges are left out where their basins are in doubt. Löwdin's depend on the projection, and show only trends.", "added_atoms": [{"atoms": "1 F, bonded to 2 Ti", "height_over_those_Å": 1.18, "Bader_charge_e": -0.72, "Löwdin_charge_e": -0.48, "F–Ti": {"length_Å": 1.99, "ICOHP_eV": -3.21, "ICOBI": 0.38}}, {"atoms": "1 F, bonded to 1 Ti", "height_over_those_Å": 1.75, "Bader_charge_e": -0.59, "Löwdin_charge_e": -0.37, "F–Ti": {"length_Å": 1.753, "ICOHP_eV": -6.47, "ICOBI": 0.96}}], "lowest_and_highest_added_atom_over_the_starting_top_Å": [-0.03, 0.78], "mean_distance_to_the_nearest_like_added_atom_Å": {"F": 4.45}, "the_surface's_atoms": [{"atoms": "3 Ti, bonded to 1 F of the added atoms", "rise_Å": 0.06, "Bader_charge_e": [2.33, 2.38], "change_of_Löwdin_charge_e": 0.04, "back_bonds_an_atom": {"before": 5.7, "kept": 4.7, "broken": 0.3, "lost_in_the_exchange": 0.7}, "kept_back_bonds": {"to": "O", "length_Å": [1.991, 1.959], "ICOHP_eV": [-3.94, -4.28], "ICOBI": [0.578, 0.646]}}], "broken_back_bonds_in_the_cell": 1}, "levels_eV": {"about": "The edges are the highest filled and lowest empty levels on the mesh, from the vacuum over the top face. The whole slab's are often states of its untreated back, so the upper half's take only levels with a third or more of their weight above about the starting slab's middle, and can jump by 1 eV or more as a level crosses that share. They are a thin slab's, which may be surface states, and aren't the bulk's ionisation energy or electron affinity.", "edges": {"r²SCAN+rVV10": {"before": {"whole_slab": [-7.53, -5.29], "upper_half": [-7.93, -5.29]}, "after": {"whole_slab": [-7.81, -5.53], "upper_half": [-8.21, -5.51]}}, "HSE06": {"before": {"whole_slab": [-8.27, -4.87], "upper_half": [-8.65, -4.87]}, "after": {"whole_slab": [-8.56, -5.13], "upper_half": [-8.97, -5.11]}}}, "rise_of_the_vacuum_level_over_the_held_atoms'_potential": {"r²SCAN+rVV10": 0.3, "RPBE": 0.3, "rev-vdW-DF2": 0.29, "HSE06": 0.32}}, "other_structures": {"others_that_r²SCAN+rVV10_relaxed_to_within_0.01_to_0.2_eV_a_cell": 0}, "structure": {"about": "Relaxed in r²SCAN+rVV10, in Cartesian Å, and without its 84 deepest atoms.", "cell": [[10.972, 0.0, 0.0], [3.312, 10.46, 0.0], [0.0, 0.0, 30.0]], "added": ["F 7.16 5.21 12.86", "F 6.69 0.86 12.05"], "others": ["O 11.46 4.36 12.08", "O 2.86 6.09 12.08", "O 5.25 7.81 12.08", "O 7.63 9.58 12.05", "O 9.05 2.62 12.04", "Ti 7.15 5.23 11.11", "Ti 1.69 5.23 11.01", "Ti 10.31 3.51 11.01", "Ti 6.39 8.68 11.01", "Ti 4.04 6.95 11.00", "O 11.46 1.85 10.97", "O 2.85 8.60 10.96", "O 9.06 0.12 10.96", "O 5.23 10.33 10.96", "O 2.87 3.58 10.96", "O 10.00 8.84 10.95", "O 11.45 6.86 10.95", "O 4.32 1.60 10.95", "O 7.64 7.11 10.92", "O 5.21 5.32 10.91", "O 6.67 3.31 10.91", "O 9.11 5.12 10.91", "Ti 8.71 10.38 10.88", "Ti 7.99 1.81 10.87", "Ti 3.33 10.44 10.64", "Ti 2.40 1.75 10.62", "Ti 9.54 6.95 10.62", "Ti 11.90 8.72 10.62", "Ti 4.80 3.47 10.62", "O 11.46 4.33 9.54", "O 5.24 7.86 9.54", "O 2.85 6.10 9.53", "O 7.64 9.60 9.52", "O 9.07 2.57 9.52", "O 6.70 0.85 9.51", "O 7.16 5.22 8.85", "O 3.33 10.45 8.85", "O 2.39 1.74 8.84", "O 11.91 8.72 8.83", "O 9.55 6.98 8.83", "O 4.76 3.46 8.83"]}, "run_times": ["r²SCAN+rVV10 relaxation of the starting surface in our DFT code, with other functionals' single points (126 atoms): 2,396 s on 16 vCPUs (Intel Xeon).", "r²SCAN+rVV10 relaxations of a gas in our DFT code, with other functionals' single points, 4 runs (2 to 3 atoms): 143 to 1,851 s each on 8 vCPUs (AMD EPYC).", "relaxations with the treatment undone, on the learned potential PET-MAD-S (1.6): 119 s on 16 vCPUs (Intel Xeon).", "HSE06 single points in our DFT code, from r²SCAN+rVV10's states, 2 runs (126 to 127 atoms): 1,237 to 1,623 s each on 32 vCPUs (AMD EPYC 9755, Intel Xeon).", "basin hopping on the learned potentials PET-MAD-XS and PET-MAD-S (1.6), 2 runs (127 atoms): 1,113 to 1,276 s each on 16 vCPUs (AMD EPYC).", "r²SCAN+rVV10 relaxations of a coverage's candidates in our DFT code, with other functionals' single points (127 atoms): 2,895 s on 16 vCPUs (Intel Xeon).", "relaxations with a learned potential, and not DFT (127 atoms): 2 s on one shared H100.", "a look for atoms to remove, on the learned potential PET-MAD-S (1.6): 2 s on 16 vCPUs (AMD EPYC)."]}